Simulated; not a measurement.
{"formula": "Ta2Cr3Al", "space_group": "R-3m", "property": "optical response and colour of a metal", "method": {"name": "r²SCAN", "program": "dft", "known_error": "In our tests on 21 metals, its reflectance near 633 nm missed the measured one by 4 percentage points in the median, but by 19 to 28 in copper, TiN and AuAl₂, and in an earlier test by 38 in VN."}, "notes": ["The spectrum is that of independent particles, without local fields or spin–orbit coupling. The free electrons' damping isn't calculated, but taken as 0.1 eV. The transitions between bands are smeared by 0.1 eV, and their lifetimes, which would smooth peaks and dips, are left out.", "A reflectance is a flat surface's at normal incidence, and the colour is that of its mirror reflection in daylight. They and ε are means over polarisations. The film is free-standing and has that mean ε, and the sunlight is AM1.5G. The sphere is far smaller than the wavelength, and a value for a range is a mean over photon energy.", "The lowest plasmon is taken as the first energy at which ε₁ rises through zero with an ε₂ under 2, or under 5 if that zero is sharp. The strongest peak of energy loss can lie far higher. Over 8 eV ε₁ often grazes zero, so the plasmon can be many eV wide, and another zero could have counted. Its energy hasn't been tested against measurement.", "The remaining notes are on the crystal's structure and ground state.", "r²SCAN puts the magnetic metals Cr, Fe and Co too low in energy beside many of their compounds, so one that has been made can seem unstable, most of all where that element is among its competing phases."], "structure": {"cell": {"a": 4.814, "c": 12.539}, "sites": [["Ta", "6c", 0, 0, 0.3779], ["Cr", "9d", 0.5, 0, 0.5], ["Al", "3a", 0, 0, 0]], "relaxed_in": "r²SCAN", "starting_structure": "a calculated one from the Alexandria database"}, "values": {"unscreened_plasma_energy_of_free_electrons_eV": 4.24, "least_unscreened_plasma_energy_over_polarisations_eV": 3.88, "polarisation_of_plasmon_and_onset": "across c", "lowest_plasmon_eV": 21.59, "interband_onset_eV": null, "reflectance_percent": {"450 nm": 58, "550 nm": 60, "633 nm": 60, "650 nm": 60}, "permittivity_at_633_nm": {"ε1": 2.1, "ε2": 31}, "interband_ε2": {"0.5 eV": 66, "0.75 eV": 52, "1 eV": 45, "1.25 eV": 42, "1.5 eV": 37, "2 eV": 31, "3 eV": 20, "5 eV": 10}, "colour_CIELAB": {"L*": 82, "a*": -1, "b*": 2, "C*": 2}, "sunlight_absorbed_by_an_opaque_piece_percent": 38, "daylight_through_a_10_nm_film_percent": 14, "width_of_hyperbolic_range_eV": 0.0, "absorption_of_a_small_sphere_in_water_um2_per_um3": {"400 to 700 nm": 11, "700 to 1350 nm": 3.6}, "mean_interband_ε2_from_800_to_2500_nm": 47}, "ground_state": {"method": "r²SCAN", "program": "dft", "energy_above_hull_meV_per_atom": 75, "magnetic_order": "none"}, "notes_on_the_results": {"notes": ["The free electrons' plasma energy is 4.24 eV (4.4 across c and 3.9 along c). The plasmon is given for light polarised across c, where the crystal conducts best. That polarisation's ε₁ first rises through zero at 0.85 eV, but with an ε₂ of 47 that is too damped to count as a plasmon. The lowest zero that is sharp, or has little loss, is the plasmon at 21.59 eV.", "For light polarised across c, the ε₂ of the transitions between bands is already over 1 at 0.3 eV, the lowest energy that is looked at, so no onset is given. A clear window, in which it stays under 1 just above the plasmon, is looked for only where the plasmon lies under 5 eV.", "At 633 nm, by axis, ε is 5.2 + 32i across c and −4.0 + 29i along c. Depending on the polarisation, it reflects 59% across c and 62% along c, a contrast of 3 points.", "The absorption of a small sphere of it in water has no strong, clear peak between 0.5 and 5 eV, but rises to 53 μm² per μm³ by 5 eV. The sphere's plasmon needs ε₁ near −3.5 and a small ε₂.", "From 1.14 eV to 2.33 eV, ε₁ is negative for one polarisation and positive for another, and that is the widest of several such stretches. But to count as hyperbolic it has to be larger in size than ε₂ in both, and no such range is 0.05 eV wide. Within that stretch it comes nearest at 2.01 eV, where ε is 5.2 + 32i across c and −4.4 + 27i along c."]}, "run_times": {"this_property": ["r²SCAN single point with independent-particle optics (6 atoms, 9×9×9 k-mesh, 88 bands, k·p interpolation between the k-points): 68 s on 4 vCPUs (AMD EPYC)."]}}